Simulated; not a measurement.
{"step": "NHNH* → 2 NH*", "face": "Mo(321)", "about": "Part of a network of reactions for the thermal atomic layer deposition of Mo on itself. The slab was cut from the crystal at rev-vdW-DF2's lattice (a = 3.149 Å), and is 8.2 Å thick, with its lowest 45% of atoms held. It has narrow (110) terraces, between close-packed steps. In rev-vdW-DF2's tests of this slab with Cl, CO and an adatom, a finer k-mesh than the energies' moved an energy of adsorption by up to 0.02 eV (0.9%), a wider cell (where the site was the same) by 0.010 eV (0.5%), and more held layers by 0.007 eV (0.4%), where the percentages are of those energies' mean size.", "method": "Plane-wave PAW DFT in our DFT code. rev-vdW-DF2 made the structures and vibrations, from starts that learned potentials proposed, and r²SCAN+rVV10, optB88-vdW and RPBE are single points on those structures. optB88-vdW is close kin to rev-vdW-DF2, so their agreement shows little, and RPBE has no dispersion, so it binds large fragments too weakly. A star marks what is adsorbed. Each fragment is alone in its cell on a clean face, where a film that grows is crowded and rough. Energies are electronic, with no zero-point energy unless they say so. The slab is Mo66, with its lowest 30 atoms held, in a cell of 1.11 nm² by 25 Å, with a dipole correction. Its k-mesh is 2×2 shifted for structures and 3×3 for energies, which are extrapolated from a Gaussian smearing of 0.2 eV. Each energy had a search for lower electronic states. rev-vdW-DF2's also tested for a magnet, and the other methods have spin only where it found one. Wavenumbers are with the slab held still, so by the reduced mass the stretch of a bond to one of its atoms is too low, by up to about half where that atom is much the lighter. Reactants and products are each at their lowest found, and apart, from runs that aren't among those timed here. Free molecules and solids were relaxed in rev-vdW-DF2 too, in cells and meshes of their own, and each method has one cutoff for them and the slab. Atoms count as bonded within 1.22 times the sum of their covalent radii plus 0.1 Å, and hollows of different stacking aren't told apart.", "search": "The learned potential PET-MAD began 18 scans and 40 guesses with the bonds half made, and refined the lowest, which it also tried at 24 other places. Another learned potential climbed from 32 copies of the lowest tops. DFT tried 4 of the lowest paths, and a lower one may exist. Moves between sites and conformers are taken to be faster than the step. One calculator jumped between all these structures, which is the likely cause of any warning on its trajectory's energy.", "known_errors": ["Against 15 barriers of small molecules on Ru, Rh, Ir and NiAl, derived from measurements (three are those of functionals that match molecular beams, one of them RPBE), the mean absolute error was 0.41 eV (46% of the mean size) in rev-vdW-DF2, 0.50 (55%) in r²SCAN+rVV10, 0.35 (39%) in optB88-vdW and 0.16 (18%) in RPBE. On average rev-vdW-DF2 put the 7 from the gas 0.56 eV (77%) too low, the 5 splittings on the surface 0.29 eV (31%) too low and the 3 recombinations 0.28 eV (22%) too high. In rev-vdW-DF2, 29 differences between them of over 0.2 eV (0.87 on average) were 58% off, and 86% had the right sign. So rev-vdW-DF2 missed our pass mark (0.2 eV and 25%, with differences under 50% off and 85% right in sign). RPBE met it. Trends between faces are barely tested. No measured case had a halogen, a precursor or a large ligand, or was on Mo or a silicide.", "A random 162 steps were searched again on PET-MAD alone, about three times as hard and from another seed. In rev-vdW-DF2 its top was over 0.1 eV lower (about 14% of a typical barrier) in 24, and that much higher in 11. Only 10 of the lower ones were converged saddles that lead to the products, and those were at most 0.5 eV lower.", "As a test of the program alone, VASP made r²SCAN+rVV10 single points on the same structures for 1099 steps of smaller fragments without spin. Its barriers differed from our DFT code's by a mean 0.004 eV (0.6% of their mean size), and by at most 0.03."], "outcome": "The top is a saddle that was converged on DFT's forces, with a negative curvature along its mode. DFT relaxations from its two sides gave the structures before and after it. Those could stop at 0.05 eV/Å, so either may be a shelf and no true minimum.", "top_above_the_reactants_eV": {"rev-vdW-DF2": 0.18, "r²SCAN+rVV10": 0.2, "optB88-vdW": 0.16, "RPBE": 0.19, "range": "0.04 eV, 22% of their mean size (0.04 eV without RPBE)"}, "top_above_the_free_molecule_eV": {"rev-vdW-DF2": -3.41, "r²SCAN+rVV10": -3.67, "optB88-vdW": -3.38, "RPBE": -2.49, "range": "1.18 eV, 36% of their mean size (0.29 eV without RPBE)", "signs": "agree"}, "reaction_energy_eV": {"rev-vdW-DF2": -2.38, "r²SCAN+rVV10": -2.6, "optB88-vdW": -2.38, "RPBE": -2.37, "range": "0.23 eV, 9% of their mean size (0.22 eV without RPBE)", "signs": "agree"}, "rates": {"about": "By transition-state theory, at kT/h over the highest in free energy of the top and the two sides, with no tunnelling, diffusion or count of equivalent paths. Where two fragments meet, a constant is per site, and is to be multiplied by both coverages. The adsorbate's atoms vibrate harmonically on a rigid slab, with imaginary modes and those under 50 cm⁻¹ raised to that, which understates the entropy of what is loosely bound.", "°C": [200, 300, 400], "forward": {"rev-vdW-DF2_zero_point_change_to_the_top_eV": -0.07, "rev-vdW-DF2_prefactor_over_the_top_at_300_°C_per_s": "1.0e+13", "log10_rate_constant_per_s": {"rev-vdW-DF2": [11.8, 12.1, 12.2], "r²SCAN+rVV10": [11.5, 11.8, 12.1], "optB88-vdW": [12.0, 12.2, 12.4], "RPBE": [11.7, 11.9, 12.2], "range": [0.5, 0.4, 0.3], "range_without_RPBE": [0.5, 0.4, 0.3]}}, "backward": {"rev-vdW-DF2_zero_point_change_to_the_top_eV": 0.0, "rev-vdW-DF2_prefactor_over_the_top_at_300_°C_per_s": "8.5e+12", "log10_rate_constant_per_s": {"rev-vdW-DF2": [-14.3, -9.6, -6.2], "r²SCAN+rVV10": [-17.0, -11.7, -8.0], "optB88-vdW": [-14.2, -9.4, -6.1], "RPBE": [-14.4, -9.6, -6.3], "range": [2.8, 2.3, 1.9], "range_without_RPBE": [2.8, 2.3, 1.9]}}, "from_the_gas": {"about": "Of an ideal gas that is trapped at every collision, and then either leaves or takes this step, on 15 sites a nm².", "collisions_per_site_and_s_at_10_Pa": [15000.0, 13000.0, 12000.0], "log10_chance_per_collision": {"rev-vdW-DF2": [0.0, 0.0, 0.0], "r²SCAN+rVV10": [0.0, 0.0, 0.0], "optB88-vdW": [0.0, 0.0, 0.0], "RPBE": [0.0, 0.0, 0.0], "range": [0.0, 0.0, 0.0], "range_without_RPBE": [0.0, 0.0, 0.0]}}}, "in_rev-vdW-DF2": {"apart": {"NHNH*": "N to 3 Mo; N to 2 Mo", "NH*": "N to 3 Mo"}, "along_the_path": {"before": {"eV_against_the_top_on_the_structures_mesh": -0.17, "parting_N1–N3_Å": 1.48, "bonded": "N to 3 Mo; N to 2 Mo"}, "top": {"eV_against_the_top_on_the_structures_mesh": 0.0, "parting_N1–N3_Å": 1.77, "bonded": "N to 3 Mo; N to 2 Mo"}, "after": {"eV_against_the_top_on_the_structures_mesh": -2.24, "parting_N1–N3_Å": 4.0, "bonded": "N to 3 Mo; N to 2 Mo"}}, "at_the_top": {"bonds_to_the_slab_Å": {"N1–Mo(s)": [2.1, 2.13, 2.57], "N3–Mo(s)": [2.06, 2.12]}, "own_bonds_Å": {"N1–H2": 1.03, "N1–N3": 1.77, "N3–H4": 1.03}, "bader_charge_e": -1.2, "bader_charges_e": {"N1": -0.96, "H2": 0.38, "N3": -0.98, "H4": 0.37}, "work_function_eV": {"clean": 4.45, "with_it": 4.03}, "d_band_centre_of_the_bonded_atoms_when_clean_eV": -0.18, "largest_move_of_a_slab_atom_Å": 0.13, "wavenumbers_cm-1": "537i 155 354 361 476 513 560 633 928 980 3348 3354", "structure_Å": "N1 0.00 0.00 0.91; H2 -0.32 -0.41 1.79; N3 0.61 1.59 1.41; H4 0.55 1.54 2.43; Mo(s) 1.00 -1.09 -0.63; Mo(s) -1.13 0.72 -0.72; Mo(s) 2.10 1.19 0.04; Mo(s) -0.06 3.09 0.08"}}, "notes": ["No barrier was sought between the gas and its adsorbed state."], "run_times": ["a search for a fragment's poses with the learned potential PET-MAD (70 atoms): 118 s on 16 vCPUs (AMD EPYC).", "a search for a step's saddles with the learned potential PET-MAD (70 atoms): 621 s on 16 vCPUs (AMD EPYC).", "rev-vdW-DF2 search for a saddle and its ends in our DFT code, with the learned potential PET-MAD choosing the steps, 2 runs (70 atoms): 561 to 908 s each on 16 vCPUs (AMD EPYC).", "rev-vdW-DF2 relaxation of a slab in our DFT code (66 atoms): 29 s on 16 vCPUs (AMD EPYC).", "rev-vdW-DF2 single point on a slab in our DFT code, with a search for lower electronic states, 3 runs (66 to 70 atoms): 16 to 457 s each on 16 vCPUs (AMD EPYC).", "r²SCAN+rVV10 single point on a slab in our DFT code, with a search for lower electronic states, 2 runs (66 to 70 atoms): 117 to 231 s each on 16 vCPUs (AMD EPYC).", "optB88-vdW single point on a slab in our DFT code, with a search for lower electronic states, 2 runs (66 to 70 atoms): 36 to 75 s each on 16 vCPUs (AMD EPYC).", "RPBE single point on a slab in our DFT code, with a search for lower electronic states, 2 runs (66 to 70 atoms): 34 to 59 s each on 16 vCPUs (AMD EPYC).", "searches for saddles and their ends with a learned potential, and not DFT (70 atoms): 17 s on one shared H100.", "rev-vdW-DF2 force constants of an adsorbate by finite differences in our DFT code (70 atoms): 472 s on 16 vCPUs (Intel Xeon)."]}